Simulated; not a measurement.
{"formula": "MoS2", "space_group": "R3m", "property": "point defect", "of": {"defect": "Nb on Mo's site"}, "method": {"name": "r²SCAN+rVV10 supercell at one k-point, searched from several starting structures in PBEsol, relaxed in VASP, given its energies by single points in our DFT code, corrected for its size, and set against HSE06's band edges, with VASP's changes of energy in a larger supercell of 96 atoms", "program": "VASP 6.6.1 for the supercells' structures, with our DFT code for their energies, our DFT code for the band edges and the permittivity, and pydefect 0.10.1 for the correction", "known_error": "Twenty-four acceptors' levels were 0.26 eV from measured ones on average, and mostly too deep; formation energies were 0.5 eV off for Schottky and Frenkel pairs, nearly all in halides, and a like calculation of neutral oxygen vacancies was 0.8 eV off; those tests had no larger supercell, with which 21 acceptors' error fell from 0.22 to 0.16 eV. All those tests but the oxygen vacancies' had VASP's energies for the supercells, and not our DFT code's. The cells weren't relaxed again in our DFT code, which would usually change the energies only slightly."}, "notes": ["Charges from +1 to −1 were calculated, in a supercell of 48 atoms whose images lie 9.6 Å apart. There, at one mean-value k-point, away from Γ, VASP relaxed ten defect structures with PBEsol, and then, with r²SCAN+rVV10, the best at each charge that the defect held. A relaxation stops, often at its first step in the second functional, once it is predicted to gain under 4 meV more in the first or 8 meV in the second, and that gain is counted. One that runs out of steps may have up to 50 meV left. The size correction (after Kumagai and Oba) uses a static permittivity of 5.9 to 15.0 by axis.", "Where Nb has a partly filled d or f shell, its levels are less sure, since r²SCAN misplaces such a shell.", "Only the nearest neighbours are listed, so longer bonds may be left out."], "caution": "Some of these results are doubtful; see the notes after them.", "structure": {"cell": {"a": 3.175, "c": 18.582}, "sites": [["Mo", "3a", 0, 0, 0], ["S", "3a", 0, 0, 0.2497], ["S", "3a", 0, 0, 0.417]], "relaxed_in": "r²SCAN+rVV10", "starting_structure": "a measured one from the Crystallography Open Database"}, "values": {"host_band_gap_eV": 1.42, "stable_charges": [0, -1], "transition_levels": [{"charges": "0/-1", "above_valence_band_eV": 0.08, "below_conduction_band_eV": 1.34, "kind": "shallow acceptor"}], "formation_energy_with_fermi_level_at_valence_band_top_eV": {"0": 0.12, "-1": 0.2}, "formation_energy_with_fermi_level_in_mid_gap_eV": -0.51, "growth_for_these_energies": {"favours_the_defect": "most", "chemical_potentials_from_elements_at_0_K_eV": {"Nb": -2.98, "Mo": -2.27}, "in_equilibrium_with": ["solid NbS₂ from the Materials Project"]}}, "ground_state": {"method": "r²SCAN+rVV10", "program": "our DFT code", "energy_above_hull_meV_per_atom": 0, "magnetic_order": "none"}, "notes_on_the_results": {"notes": ["Aligned by the mean electrostatic potential, HSE06's valence-band top lies 0.28 eV below r²SCAN+rVV10's, and its conduction-band bottom 0.10 eV above r²SCAN+rVV10's, whose gap is 1.04 eV with the supercell's settings. Unless it is said below, a deep level stays put while those edges move, so its depth changes by that edge's shift.", "The formation energies and levels are from single points in our DFT code with r²SCAN+rVV10, at the same k-point, on the structures that VASP relaxed: the perfect cell's and the defect's at charges of +1, 0 and −1. The elements' energies are our DFT code's too, as the chemical potentials are. The structures, the spins, the orbitals that decide which states count, the band masses and the changes in the larger supercell are VASP's. So are r²SCAN's own gap and band edges above.", "With r²SCAN+rVV10, VASP also relaxed the states that are stable or nearly so in a larger supercell, of 96 atoms whose images lie 12.7 Å apart, and corrected them likewise. That changed their energies by −0.16 eV at 0 and +0.08 eV at −1. The results include those changes, while the structures and any other state's energy are the first cell's. Counting from the valence-band top, the first cell alone gave (0/−1) shallow, about 0.083 eV from the valence-band top by a hydrogen-like model.", "The level (0/−1) is shallow: no deeper state of its hole was found by a search that began in PBEsol, and a hydrogen-like model with a calculated band mass of 0.74 free-electron masses binds it by roughly 0.083 eV.", "At a charge of −1, it has 6 S at 2.45 Å, where Mo had 6 S at 2.40 Å.", "With the Fermi level at the valence-band top, the formation energy is 0.94 eV at a charge of +1. By these runs that charge is never stable, and in a larger cell the defect may not keep it.", "With the Fermi level less than 1.22 eV below the conduction-band bottom its energy is below zero, so it would form until it had pushed the Fermi level back.", "The remaining notes are on the crystal's structure and ground state.", "At its size, the gap in r²SCAN+rVV10 is typically 20 to 40% too narrow, by our tests, and can be under half the real one."]}, "run_times": {"this_property": ["Our DFT code, r²SCAN single point, 2 runs (3 atoms): 2 s (196 k-points) and 3 s (722 k-points) on 4 vCPUs (AMD EPYC).", "Our DFT code, r²SCAN single point with band energies, 3 runs (3 atoms): from 6 s (196 k-points, bands at 38 k-points) to 9 s (196 k-points, bands at 151 k-points) on 4 vCPUs (AMD EPYC), summing to 23 s.", "Our DFT code, HSE06 single point with band energies (3 atoms, 432 k-points, bands at 2 k-points): 18 s on 16 vCPUs (AMD EPYC).", "Our DFT code, r²SCAN DFPT Γ-point phonons, permittivity and Born charges with their ground state (3 atoms, 338 k-points, further k-points of its own for the field's response): 28 s on 4 vCPUs (AMD EPYC).", "pydefect, finite-size charge corrections, 11 runs: 2 to 3 s each on 4 vCPUs, summing to 23 s.", "Our DFT code, r²SCAN+rVV10 single point, 4 runs (48 atoms, 1 k-point): from 7 s to 40 s (spin-polarised) on 4 vCPUs (Intel Xeon), summing to 82 s.", "Our DFT code, r²SCAN+rVV10 single point with band energies (3 atoms, 432 k-points, bands at 4 k-points): 7 s on 4 vCPUs (Intel Xeon).", "Its runs, timed or not, include those on the perfect crystal, and any on an element, but not those behind its hull of competing phases."]}}